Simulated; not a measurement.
{"layers_of": "O", "formula": "O", "series": "Only the coverage changes.", "face": "Ru(10-11)", "about": "Part of a network of reactions for the thermal atomic layer deposition of Ru on itself. The slab was cut from the crystal at rev-vdW-DF2's lattice (a = 2.711, c = 4.276 Å), and is 6.5 Å thick, with its lowest 50% of atoms held. In rev-vdW-DF2 its surface energy is 10% above that of the lowest face that was tried, (0001). In rev-vdW-DF2's tests of this slab with Cl, CO and an adatom, a finer k-mesh than the energies' moved an energy of adsorption by up to 0.02 eV (1.0%), a wider cell (where the site was the same) by 0.008 eV (0.4%), and more held layers by 0.09 eV (4.8%), where the percentages are of those energies' mean size.", "method": "Plane-wave PAW DFT in our DFT code. rev-vdW-DF2 made the structures and vibrations, from starts that learned potentials proposed, and r²SCAN+rVV10, optB88-vdW and RPBE are single points on those structures. optB88-vdW is close kin to rev-vdW-DF2, so their agreement shows little. RPBE has no dispersion, so it binds large fragments too weakly, to the slab and to each other. A star marks what is adsorbed. Energies are electronic, with no zero-point energy unless they say so. PET-MAD ran with D3 dispersion. The slab is Ru56, with its lowest 28 atoms held, in a cell of 0.93 nm² by 22.5 Å, with a dipole correction. Its k-mesh is 2×2 shifted for structures and 3×3 for energies, which are extrapolated from a Gaussian smearing of 0.2 eV. Each energy had a search for lower electronic states. rev-vdW-DF2's also tested for a magnet, and the other methods have spin only where it found one. Each layer is the lowest that was found with every copy whole and touching the slab, and with no atom of the slab over about 1.8 Å from its site. It has to repeat with the cell, so an order that doesn't fit is missed. Copies may not come within bonding distance, of about 1.25 single bonds, except by metal, Si or B atoms, or as bare P. Nothing here tests a layer against breaking up, or against a compound of the film.", "known_errors": ["Against 9 binding energies of H, O and small molecules on Ru, Rh and Ir, derived from measurements, the mean absolute error was 0.33 eV (29% of the mean size) in rev-vdW-DF2, 0.49 (43%) in r²SCAN+rVV10, 0.33 (29%) in optB88-vdW and 0.29 (25%) in RPBE. In rev-vdW-DF2, all of them were too strong. RPBE's error is mostly that of NH₃ and two alkanes, which it binds too weakly or not at all. In rev-vdW-DF2, 7 differences between them of over 0.2 eV (0.61 on average) were 25% off, and 100% had the right sign. So rev-vdW-DF2 missed our pass mark (0.2 eV and 25%, with differences under 50% off and 85% right in sign). Trends between faces are barely tested. No measured case had a halogen, a precursor or a large ligand, or was on Mo or a compound.", "Against the 7 densest layers seen in vacuum on Ru and Rh, the mean absolute error was 0.10 of a layer (17% of the mean size) in rev-vdW-DF2, 0.14 (23%) in r²SCAN+rVV10, 0.10 (17%) in optB88-vdW and 0.08 (14%) in RPBE. Ours end where one more molecule binds by under 30 kT, partly at assumed temperatures, and Cl's and Br's were 56% and 31% too dense in rev-vdW-DF2, though slow sticking may limit the measured ones. Against 2 measured falls of binding with coverage on Ru, the mean absolute error was 0.18 eV (41% of the mean size) in rev-vdW-DF2, 0.15 (34%) in r²SCAN+rVV10, 0.18 (40%) in optB88-vdW and 0.07 (16%) in RPBE. So rev-vdW-DF2 met our pass mark (20% in the layers, and 0.2 eV and 50% in the falls). No measured case was of a large ligand, or on Mo or a compound.", "For 42 random fragments and faces, a search twice as long from another seed differed by 0.010 eV a copy on average over 216 counts (4% of their mean change with coverage), and 0.24 at worst, where no atom of the slab had moved by over 0.8 Å. Where one had, it was 0.037 eV a copy on average over 69 counts (11% of their mean change with coverage), and 0.23 at worst.", "In 54 random cases with no spin in the narrower cells, VASP's r²SCAN+rVV10 gave the changes in a copy's mean energy with coverage within 0.011 eV of this program's on average (2.4% of their mean size), and 0.05 eV at worst."], "search": "At each count the learned potential PET-MAD began 64 to 96 relaxations, of ordered and random arrangements and of changes to the lowest. Another learned potential also ranked the lowest, with short anneals. DFT relaxed up to 5 of each count, and a lower one may exist.", "reaction": "½ O2(g) → O*", "how_to_read": "A further copy's energy is the mean for those added since the row before. Structures have z from the clean slab's highest atom. Only the last listed copy vibrates, with everything else still, and it needn't be a typical one.", "clean_face_in_rev-vdW-DF2": {"sides_Å": [[9.76, 0.0], [-4.88, 9.49]], "repeats_of_its_smallest_cell": 7, "work_function_eV": 5.2, "highest_atoms_Å": "Ru 1.23 8.14 -2.28; Ru 1.23 5.43 -2.28; Ru 6.10 6.79 -2.28; Ru 1.23 2.72 -2.28; Ru 6.10 4.07 -2.28; Ru 1.23 0.01 -2.28; Ru 6.10 1.36 -2.28; Ru 3.48 6.78 -1.94; Ru 3.48 4.07 -1.94; Ru -1.40 5.43 -1.94; Ru 3.48 1.36 -1.94; Ru -1.40 2.72 -1.94; Ru -1.40 8.14 -1.94; Ru 8.35 0.00 -1.94; Ru 0.13 6.78 -0.28; Ru 0.13 4.07 -0.28; Ru 5.01 5.43 -0.28; Ru 0.13 1.36 -0.29; Ru 5.01 2.72 -0.28; Ru 5.01 8.14 -0.29; Ru 5.01 0.01 -0.28; Ru 2.35 8.14 0.00; Ru 2.35 5.43 0.00; Ru -2.53 6.78 0.00; Ru 2.35 2.72 0.00; Ru 7.22 4.07 0.00; Ru 2.35 0.01 0.00; Ru 7.22 1.36 0.00"}, "layers": [{"copies": 1, "per_nm²": 1.1, "each_further_copy_eV": {"rev-vdW-DF2": -3.14, "r²SCAN+rVV10": -3.24, "optB88-vdW": -3.14, "RPBE": -2.69, "range": "0.55 eV, 18% of their mean size (0.10 eV without RPBE)", "signs": "agree"}, "in_rev-vdW-DF2": {"copies_by_their_bonds": {"O to 3 Ru": 1}, "bonds_to_the_slab_Å": {"O–Ru": "2.01 to 2.02"}, "mean_bader_charge_e": -0.84, "work_function_eV": 5.36, "largest_move_of_a_slab_atom_Å": 0.07, "the_last_copy's_wavenumbers_cm-1": "309 323 542", "structure_Å": "O 1.47 4.08 1.27"}}, {"copies": 4, "per_nm²": 4.3, "each_further_copy_eV": {"rev-vdW-DF2": -3.04, "r²SCAN+rVV10": -3.12, "optB88-vdW": -3.03, "RPBE": -2.57, "range": "0.55 eV, 19% of their mean size (0.09 eV without RPBE)", "signs": "agree"}, "mean_of_all_copies_eV": {"rev-vdW-DF2": -3.06, "r²SCAN+rVV10": -3.15, "optB88-vdW": -3.06, "RPBE": -2.6}, "in_rev-vdW-DF2": {"copies_by_their_bonds": {"O to 3 Ru": 4}, "bonds_to_the_slab_Å": {"O–Ru": "1.98 to 2.06"}, "to_the_nearest_other_copy_Å": "2.92 to 4.98", "mean_bader_charge_e": -0.82, "work_function_eV": 5.87, "largest_move_of_a_slab_atom_Å": 0.14, "the_last_copy's_wavenumbers_cm-1": "306 347 550", "structure_Å": "O 1.47 6.80 1.25; O 6.36 2.72 1.25; O -3.46 8.04 1.26; O 1.41 1.47 1.26"}}, {"copies": 7, "per_nm²": 7.6, "each_further_copy_eV": {"rev-vdW-DF2": -2.66, "r²SCAN+rVV10": -2.77, "optB88-vdW": -2.66, "RPBE": -2.15, "range": "0.62 eV, 24% of their mean size (0.11 eV without RPBE)", "signs": "agree"}, "mean_of_all_copies_eV": {"rev-vdW-DF2": -2.89, "r²SCAN+rVV10": -2.99, "optB88-vdW": -2.89, "RPBE": -2.41}, "in_rev-vdW-DF2": {"copies_by_their_bonds": {"O to 3 Ru": 7}, "bonds_to_the_slab_Å": {"O–Ru": "2.00 to 2.02"}, "to_the_nearest_other_copy_Å": "2.71", "mean_bader_charge_e": -0.79, "work_function_eV": 6.28, "largest_move_of_a_slab_atom_Å": 0.11, "the_last_copy's_wavenumbers_cm-1": "324 425 548", "structure_Å": "O 1.39 1.37 1.24; O 1.39 6.79 1.24; O 6.27 2.73 1.24; O -3.48 8.15 1.24; O 1.39 4.08 1.24; O 6.27 0.02 1.24; O 6.27 5.44 1.24"}}, {"copies": 9, "per_nm²": 9.7, "each_further_copy_eV": {"rev-vdW-DF2": -1.98, "r²SCAN+rVV10": -2.06, "optB88-vdW": -1.99, "RPBE": -1.43, "range": "0.63 eV, 34% of their mean size (0.08 eV without RPBE)", "signs": "agree"}, "mean_of_all_copies_eV": {"rev-vdW-DF2": -2.69, "r²SCAN+rVV10": -2.78, "optB88-vdW": -2.69, "RPBE": -2.19}, "in_rev-vdW-DF2": {"copies_by_their_bonds": {"O to 3 Ru": 8, "O to 4 Ru": 1}, "bonds_to_the_slab_Å": {"O–Ru": "1.95 to 2.38"}, "to_the_nearest_other_copy_Å": "2.77 to 3.13", "mean_bader_charge_e": -0.79, "work_function_eV": 6.41, "largest_move_of_a_slab_atom_Å": 0.2, "the_last_copy_is_bonded": "O to 3 Ru", "the_last_copy's_wavenumbers_cm-1": "276 291 488", "structure_Å": "O 6.38 2.70 1.30; O -4.10 9.41 1.13; O -1.34 7.86 1.06; O 1.47 9.41 1.27; O 6.31 5.47 1.30; O 0.72 5.50 1.15; O 3.57 6.79 1.00; O 0.69 2.72 1.13; O 3.56 1.53 1.05"}}, {"copies": 11, "per_nm²": 11.9, "each_further_copy_eV": {"rev-vdW-DF2": -1.5, "r²SCAN+rVV10": -1.59, "optB88-vdW": -1.53, "RPBE": -0.95, "range": "0.64 eV, 46% of their mean size (0.09 eV without RPBE)", "signs": "agree"}, "mean_of_all_copies_eV": {"rev-vdW-DF2": -2.47, "r²SCAN+rVV10": -2.56, "optB88-vdW": -2.48, "RPBE": -1.96}, "in_rev-vdW-DF2": {"copies_by_their_bonds": {"O to 3 Ru": 10, "O to 4 Ru": 1}, "bonds_to_the_slab_Å": {"O–Ru": "1.95 to 2.38"}, "to_the_nearest_other_copy_Å": "2.72 to 3.01", "mean_bader_charge_e": -0.77, "work_function_eV": 6.68, "largest_move_of_a_slab_atom_Å": 0.35, "the_last_copy_is_bonded": "O to 3 Ru", "the_last_copy's_wavenumbers_cm-1": "291 375 509", "structure_Å": "O 5.66 6.80 1.13; O 6.24 0.05 1.30; O 1.36 1.32 1.30; O 1.51 6.79 1.27; O 4.04 1.73 1.05; O 1.52 4.07 1.28; O -1.59 2.43 1.12; O 4.04 9.12 1.05; O 5.66 4.05 1.13; O -1.26 5.42 1.04; O -1.59 8.42 1.12"}}, {"copies": 14, "per_nm²": 15.1, "each_further_copy_eV": {"rev-vdW-DF2": -1.13, "r²SCAN+rVV10": -1.14, "optB88-vdW": -1.09, "RPBE": -0.6, "range": "0.54 eV, 55% of their mean size (0.05 eV without RPBE)", "signs": "agree"}, "mean_of_all_copies_eV": {"rev-vdW-DF2": -2.18, "r²SCAN+rVV10": -2.26, "optB88-vdW": -2.18, "RPBE": -1.67}, "in_rev-vdW-DF2": {"copies_by_their_bonds": {"O to 3 Ru": 7, "O to 2 Ru": 7}, "bonds_to_the_slab_Å": {"O–Ru": "1.87 to 2.01"}, "to_the_nearest_other_copy_Å": "2.52", "mean_bader_charge_e": -0.67, "work_function_eV": 7.19, "largest_move_of_a_slab_atom_Å": 0.21, "the_last_copy_is_bonded": "O to 3 Ru", "the_last_copy's_wavenumbers_cm-1": "454 470 586", "structure_Å": "O 1.35 4.07 1.30; O 6.23 0.01 1.30; O -1.17 4.07 1.27; O 3.71 0.01 1.27; O 3.71 2.72 1.26; O 8.58 1.36 1.26; O -3.53 8.14 1.30; O 6.23 5.43 1.30; O 6.23 2.72 1.30; O 1.35 1.36 1.30; O 3.71 8.14 1.26; O 3.71 5.43 1.26; O -1.17 6.78 1.27; O 1.35 6.78 1.30"}}, {"copies": 15, "per_nm²": 16.2, "mean_of_all_copies_eV": {"rev-vdW-DF2": -1.99, "r²SCAN+rVV10": -2.05, "optB88-vdW": -2.01, "RPBE": -1.48}, "in_rev-vdW-DF2": {"copies_by_their_bonds": {"O to 2 Ru": 7, "O to 3 Ru": 7, "O to 4 Ru": 1}, "bonds_to_the_slab_Å": {"O–Ru": "1.79 to 2.12"}, "to_the_nearest_other_copy_Å": "2.32 to 2.69", "copies_under_a_slab_atom": 1, "mean_bader_charge_e": -0.71, "work_function_eV": 7.04, "largest_move_of_a_slab_atom_Å": 1.37, "the_last_copy_is_bonded": "O to 4 Ru", "the_last_copy's_wavenumbers_cm-1": "407 440 510", "structure_Å": "O -2.02 8.08 1.52; O 0.49 -0.02 1.00; O 0.22 2.71 1.33; O 2.85 4.29 1.76; O 0.52 8.15 1.10; O 5.41 4.08 1.04; O 5.40 6.77 1.10; O 7.77 0.03 1.50; O 0.49 5.45 1.01; O 7.66 2.72 1.52; O 2.85 6.84 1.52; O -1.99 5.40 1.50; O 5.41 1.35 1.04; O 2.85 1.14 1.75; O 3.12 2.71 -0.41"}}, {"copies": 16, "per_nm²": 17.3, "mean_of_all_copies_eV": {"rev-vdW-DF2": -1.8, "r²SCAN+rVV10": -1.86, "optB88-vdW": -1.83, "RPBE": -1.3}, "in_rev-vdW-DF2": {"copies_by_their_bonds": {"O to 3 Ru": 10, "O to 2 Ru": 3, "O to 1 Ru": 2, "O to 4 Ru": 1}, "bonds_to_the_slab_Å": {"O–Ru": "1.68 to 2.17"}, "to_the_nearest_other_copy_Å": "2.22 to 2.85", "copies_under_a_slab_atom": 2, "mean_bader_charge_e": -0.73, "work_function_eV": 6.84, "largest_move_of_a_slab_atom_Å": 1.66, "the_last_copy_is_bonded": "O to 3 Ru", "the_last_copy's_wavenumbers_cm-1": "301 372 501", "structure_Å": "O -0.69 5.66 1.24; O 1.23 1.28 1.25; O 5.82 3.99 1.16; O 5.84 1.29 1.13; O 1.39 4.08 1.40; O -2.78 5.55 3.09; O -3.94 7.64 1.45; O 3.71 2.70 1.25; O 3.21 0.58 0.03; O 3.88 5.31 1.26; O -2.08 9.34 2.90; O -1.97 7.56 0.00; O 2.33 6.86 1.60; O 0.43 8.22 1.02; O 3.58 9.31 1.04; O -1.31 2.88 1.04"}}], "denser_layers": "The search stopped once further copies bound over 3.5 eV more weakly than a lone one on PET-MAD. Beyond 14 in the cell further copies bind over 3.5 eV more weakly than a lone one in rev-vdW-DF2, so those rows are forced packings. A real layer may saturate well before that, or take up more by rebuilding the face further.", "lower_structures": ["In rev-vdW-DF2, with 16 in the cell, a start in which one of the slab's atoms left its site ended 2.19 eV a cell lower, so that layer is at best metastable."], "whether_the_methods_agree_on_further_copies": {"margin_eV": 0.05, "on_each_member's_sign": {"agree": 6, "disagree": 0}, "on_each_pair's_order": {"agree": 15, "disagree": 0}}, "doubts": ["Some of these results are doubtful; see the notes after them."], "notes_on_the_results": {"doubts": ["With 15, 16 in the cell, atoms of the slab move by up to 1.7 Å, which the listed structures don't show. So those energies include a lifting of atoms or a rebuilding of the face, which wasn't searched for itself. They can lie several eV a cell above the lowest, so no further copy's energy is listed between such a row and the next."]}, "run_times": ["a search for a fragment's layers with the learned potential PET-MAD (72 atoms): 1,272 s on 16 vCPUs (AMD EPYC).", "anneals by molecular dynamics, and relaxations with a learned potential, and not DFT, 8 runs (57 to 72 atoms): 99 to 184 s each on one shared H100.", "relaxations with a learned potential, and not DFT, 8 runs (57 to 72 atoms): 1 to 4 s each on one shared H100.", "rev-vdW-DF2 relaxation of a slab in our DFT code, 34 runs (56 to 72 atoms): 27 to 346 s each on 16 vCPUs (AMD EPYC, Intel Xeon).", "rev-vdW-DF2 single point on a slab in our DFT code, with a search for lower electronic states, 10 runs (56 to 72 atoms): 19 to 762 s each on 16 vCPUs (AMD EPYC, Intel Xeon).", "r²SCAN+rVV10 single point on a slab in our DFT code, with a search for lower electronic states, 9 runs (56 to 72 atoms): 87 to 353 s each on 16 vCPUs (AMD EPYC, Intel Xeon).", "optB88-vdW single point on a slab in our DFT code, with a search for lower electronic states, 9 runs (56 to 72 atoms): 29 to 100 s each on 16 vCPUs (AMD EPYC, Intel Xeon).", "RPBE single point on a slab in our DFT code, with a search for lower electronic states, 9 runs (56 to 72 atoms): 27 to 65 s each on 16 vCPUs (AMD EPYC, Intel Xeon).", "rev-vdW-DF2 force constants of an adsorbate by finite differences in our DFT code, 8 runs (57 to 72 atoms): 64 to 204 s each on 16 vCPUs (AMD EPYC, Intel Xeon)."]}